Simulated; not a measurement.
{"formula": "Lu2Sn2O7", "space_group": "Fd-3m", "property": "relaxed structure and formation energy", "method": {"name": "r²SCAN", "program": "dft", "known_error": "On oxides and halides in our tests, it missed measured formation enthalpies by 0.07 eV per atom and volumes by 1% on average. Its competing phases and elements may have used one too. Put on one zero, their energies agreed within 0.13 meV per atom in nine of ten, but about one magnetic run in fifty ended in another state."}, "notes": ["A learned potential took the relaxation's first steps, and DFT finished it. No distortion of lower symmetry was looked for, except any that an order of spins or orbitals brings, so the crystal may be unstable against one.", "The values with spin–orbit coupling rest on a further run, with no atom moved. All the others leave it out.", "The hull is built from a list of measured and predicted phases of these elements, in the same method. Most of those were relaxed by a learned potential and then loosely by DFT, which in a few left the potential's cell as it was.", "A label such as O1 counts that element's sites, in the structure's order.", "The formation energy is relative to hcp Lu (ferromagnetic in r²SCAN, unlike the real metal; the moments lower that metal by about 25 meV per Lu atom), grey Sn and O₂ molecules.", "The gap in r²SCAN is typically 20 to 30% too narrow, by our tests."], "values": {"formation_energy_eV_per_atom": -2.792, "energy_above_hull_meV_per_atom": 0, "cohesive_energy_eV_per_atom": 5.98, "band_gap_eV": 3.47, "gap_is_direct": true, "least_direct_gap_eV": 3.47, "density_g_per_cm3": 8.5, "volume_Å3_per_atom": 12.42, "magnetic_order": "none", "formation_energy_with_spin_orbit_eV_per_atom": -2.785, "band_gap_with_spin_orbit_eV": 3.45, "least_direct_gap_with_spin_orbit_eV": 3.45, "dimensions_of_bonding": 3, "is_polar": false, "nearest_neighbours_Å": {"Sn–O": 2.04, "Lu–O": 2.23}, "neighbours": {"Lu": "8 O (2 at 2.23 and 6 at 2.45 Å) [distorted LuO₈ cube]", "Sn": "6 O at 2.04 Å [SnO₆ octahedron, angles 80 to 100°]", "O1": "4 Lu at 2.23 Å", "O2": "2 Sn at 2.04 Å (126° apart) and 2 Lu at 2.45 Å"}, "shortest_distances_of_other_pairs_Å": {"Lu–Lu": 3.64, "Lu–Sn": 3.64, "Sn–Sn": 3.64}, "lowest_mixture_of_other_formulas": [{"formula": "SnO2", "space_group": "P4_2/mnm", "share_of_atoms": 0.545, "formation_energy_eV_per_atom": -1.869, "structure_is_from": "the Materials Project"}, {"formula": "Lu2O3", "space_group": "Ia-3", "share_of_atoms": 0.455, "formation_energy_eV_per_atom": -3.86, "structure_is_from": "the Materials Project"}], "energy_above_that_mixture_meV_per_atom": -18}, "structure": {"origin_choice": 2, "cell": {"a": 10.3}, "sites": [["Lu", "16c", 0, 0, 0], ["Sn", "16d", 0.5, 0.5, 0.5], ["O", "8a", 0.125, 0.125, 0.125], ["O", "48f", 0.4098, 0.125, 0.125]], "relaxed_in": "r²SCAN", "before_relaxation": {"source": "a calculated one from the Materials Project", "space_group": "Fd-3m", "origin_choice": 2, "cell": {"a": 10.265}, "sites": [["Lu", "16c", 0, 0, 0], ["Sn", "16d", 0.5, 0.5, 0.5], ["O", "8a", 0.125, 0.125, 0.125], ["O", "48f", 0.4083, 0.125, 0.125]]}}, "measured": ["The measured heat capacity is 19.31 J/(K·mol of atoms), at 298 K, by adiabatic calorimetry (Ryumin et al., 2024).", "The measured standard entropy is 20.89 J/(K·mol of atoms), at 298 K, by adiabatic calorimetry (Ryumin et al., 2024).", "The measured mean linear thermal expansion is 8.97 × 10⁻⁶/K, from 298 to 1,273 K, by x-ray diffraction, on a polycrystal (Ryumin et al., 2024)."], "notes_on_the_results": {"notes": ["Through its 8 O, Lu shares edges with 6 Lu and 6 Sn. Through its 6 O, Sn shares edges with 6 Lu, and corners with 6 Sn (Sn–O–Sn 126°).", "Learned potentials relaxed some other structures of this formula and put them higher, and DFT didn't calculate them. The nearest is in space group C2/m, and is estimated to lie about 140 meV per atom higher.", "The relaxed crystal is itself among the listed phases, one from the Materials Project, and the Materials Project or the COD lists a sample in its space group.", "No moments survive from a start with parallel spins.", "The band gap is direct, at Γ."]}, "run_times": {"relaxation_and_ground_state": ["r²SCAN single point, 3 runs (22 atoms): from 4 s (3×3×3 k-mesh) to 10 s (4×4×4 k-mesh, spin-polarised) on 4 vCPUs (AMD EPYC), summing to 20 s.", "r²SCAN relaxation (22 atoms, 4×4×4 k-mesh, 4 steps): 8 s on 4 vCPUs (AMD EPYC).", "r²SCAN single point with band energies, 2 runs (22 atoms, 4×4×4 k-mesh): 5 s (bands at 2 k-points) and 8 s (bands at 20 k-points) on 4 vCPUs (AMD EPYC).", "r²SCAN+SOC single point with band energies (22 atoms, 3×3×3 k-mesh, bands at 6 k-points): 6 s on 16 vCPUs (AMD EPYC).", "Together these used 4.3 vCPU-minutes."]}}